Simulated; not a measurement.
{"title": "Selective deposition: binding and first reactions of Ru(tmm)(CO)₃ [tricarbonyl(trimethylenemethane)ruthenium] on amorphous HfO₂ with 6.7 F per nm²", "notation": "A star marks what is bound to the surface. tmm is trimethylenemethane and CO is carbonyl.", "series": [{"series": "Selective deposition: Ru(tmm)(CO)₃ [tricarbonyl(trimethylenemethane)ruthenium] on each surface", "what_changes": "the surface"}, {"series": "Selective deposition: each precursor on amorphous HfO₂ with 6.7 F per nm²", "what_changes": "the precursor"}], "method": {"slab": "The slab was cut from a glass that the learned potential PET-MAD-S 1.6 quenched from the melt, and that r²SCAN+rVV10 relaxed to zero stress. Its lower part is held, and carries three split water molecules. That potential placed the water, and annealed the slab, and r²SCAN+rVV10 then chose among several forms. The top's F atoms took the places of the hydroxyls from four split water molecules. For this record DFT relaxed all but the 49 held atoms of the slab's 97 (Hf₂₈H₆O₅₅F₈), in a periodic cell of 11.05 by 10.82 Å at 92° (1.19 nm²) that is 32.5 Å high.", "dft": "Plane-wave PAW DFT, with a cutoff of 570 eV (around which the plane waves fade out), the Γ point alone, Gaussian smearing of 0.01 eV and a dipole correction. Each gas is one molecule in a box, at the same cutoff. Structures were converged on r²SCAN+rVV10's own forces, to 0.03 eV/Å unless a doubt says otherwise, by our optimiser, in which a learned potential only chooses the next point. Each energy is then a single point with a search for lower electronic states, magnetic ones included. The values in HSE06-D3(BJ), optB88-vdW, rev-vdW-DF2 and ωB97M-V are such single points on r²SCAN+rVV10's structures, and not those methods' own minima or saddles.", "search_for_poses": "Poses of the whole molecule were proposed by the learned potential PET-MAD-S 1.6.0 and another learned potential, from 240 starts and by brief heating. DFT relaxed 6 of the lowest. The bound state is the lowest that stayed whole, of those and of the reactions' own starts, and a lower one may exist.", "search_for_reactions": "The sorts of reaction were chosen by rule, from the molecule's groups and the face's sites. Each was searched with the potential PET-MAD (PET-MAD-S 1.6, learned from r²SCAN without spin), with D3(BJ) added, from many docked starts at a few sites of each kind and from the lowest poses, by climbing from half-made bonds and by driving them. A second search with a learned potential proposed further paths. DFT followed the likeliest paths of the likeliest sorts, going by their tops and by how firmly their products are held. A product is its own path's, and a lower one may lie at another site. A saddle has a negative curvature in DFT, and was followed down on both sides. No barrier was searched for between the gas, the bound state and a path's own start. A lower path, or another reaction altogether, may exist.", "warnings": "The optimiser's points go through the program's interface for dynamics, which can warn of a trajectory's energy whenever the search jumps to an unrelated structure. A real change of electronic state at a given structure shows against its single point, and is then listed as a doubt.", "states": "All of these are r²SCAN+rVV10's, unless a key names another method. An atom's number is its place in the cell, and a bonded neighbour is any atom within about 1.3 times the sum of the covalent radii, which at a saddle can be a mere contact. Energies count from the surface before the step, with any arriving gas far away. An imaginary wavenumber is from DFT's curvature along a direction that the optimiser's model gave, so its size is a lower limit. A slab's gap and edges are those of the whole thin slab at its k-points, surface states and underside included, so they aren't the material's own. Where a molecule has no bound empty level, its LUMO is a state of its box. The dipole is the whole cell's, and is positive where its positive end is on top. Lists of vibrations hold the other atoms still, and so can give a smaller imaginary one. Positions are those of the molecule and the atoms that hold it, with the vacuum along +z."}, "known_errors": ["This method's transition states missed our check against measurements: r²SCAN+rVV10 put 18 of 19, mostly of small molecules on silicon and metals, lower against the gas than experiments do, and was off by 0.38 eV on average (76% of their mean size, or 3.7 decades in a rate at 250 °C), and rev-vdW-DF2 by 0.30 eV (59%). A second check judged r²SCAN+rVV10's mean errors by pass marks that we fixed beforehand. Its measurements are mostly of small molecules, and its desorptions mostly of weakly bound ones, near 200 K. The 55 free-energy barriers to desorption from metals were 22% off, mostly too high, which passes, but is no better than guessing one value for all (rev-vdW-DF2 was 30% off, mostly too low, and misses). Without Au and Ag r²SCAN+rVV10's error is 32%, which would miss. The 31 on bare oxides and graphite were 18% off, which passes (rev-vdW-DF2 was 29% off, and misses). The 20 prefactors of desorption were 1.5 decades off, mostly too high, which only just passes, but is no better than guessing one value for all. The 16 free-energy barriers to a first reaction on metals were 26% off, mostly too low, which misses (rev-vdW-DF2 was 26% off, mostly too low, and misses). The 14 free-energy barriers to a layer's decomposition on metals were 51% off, mostly too high, which misses, and is no better than guessing one value for all (rev-vdW-DF2 was 50% off, and misses). The worst was four times too high, in a perfect layer that left its fragments no free site, and 3 more layers gave no value. The 10 chances that a precursor reacts at a collision were 4.2 decades off, too high in 8, which misses, and is no better than guessing one value for all (rev-vdW-DF2 was 4.0 decades off, too high in 8, and misses). About half of those references are our estimates from the dose that saturates a face, whereas the calculation is for its best site. The 12 chances that H₂ or CH₄ reacts at a collision with a metal were 1.6 decades off, too high in 12, which passes (rev-vdW-DF2 was 1.0 decades off, too high in 10, and passes). The 43 full layers' densities were 27% off, which misses. On metals the outcome was right for 42 of 43 molecules that react on heating, and 18 of 27 that leave whole, which misses. Another 5 of its slowest cases hadn't ended. No rate was checked for a precursor of Mo, Ru or Hf, on a native oxide, or for any precursor on a layer.", "In r²SCAN+rVV10, 39 bound states moved by 0.02 eV on average (1% of the binding), and by 0.2 eV at most. The tops of 34 fastest reactions moved by 0.11 eV (11% of the barrier): four were lower by 0.1 to 0.5 eV, and three were higher, the worst by 0.8 and 1.2 eV. Once a slower reaction's top fell by 0.5 eV, which made it the fastest. Both searches share their potentials and their rules for sites, so they can miss the same path.", "Outside the rates, energies are electronic ones, extrapolated to no smearing, with no zero-point, thermal or entropy terms and no spin–orbit coupling. They hold for this slab and coverage, and the slab's size wasn't varied for this case.", "The face is one ideal slab, without steps, defects or impurities other than any that its description names, and it carries one such molecule in each cell.", "These are calculated steps on ideal slabs, and no forecast of whether or where a film grows, even where the methods agree. A rule that we built on such steps called 22 of 50 published cases of selective deposition rightly (44%), where always saying “no selectivity” gets 25.", "The fluorinated HfO₂ slab isn't in its lowest form. The values here count from the slab as it was prepared, unless they say otherwise."], "doubts": ["This is one patch of 1.2 nm² of one glass, whose sites differ from each other and from other patches'."], "binding": {"value": {"quantity": "adsorption energy, which is negative where it binds. With its sign turned it's the barrier to desorption, if none lies in the way of adsorption", "eV": {"r²SCAN+rVV10": -1.08, "HSE06-D3(BJ)": -1.14, "optB88-vdW": -1.08, "rev-vdW-DF2": -0.8, "ωB97M-V": -1.09}, "agreement": "The slab's 5 methods with dispersion agree on the sign, and span 0.34 eV, or 31% of r²SCAN+rVV10's value."}, "relaxed_poses_above_the_lowest_in_r²SCAN+rVV10_eV": "0.00, 0.06, 0.09, 0.13, 0.22, 0.28. These are the relaxations' own energies, before any search for a lower magnetic state.", "held_by": "1 bond between its O and the face's Hf", "shortest_distances_Å": {"its O to the face's Hf": 2.44}, "states": {"the surface alone": {"bonded_neighbours_Å": {"Hf74": "O51 1.96, O66 2.03, O58 2.03, F82 2.16, F72 2.18, F95 2.25, F77 2.43"}, "bader_charges_e": {"Hf74": 2.78}, "gap_eV": {"r²SCAN+rVV10": 4.34, "HSE06-D3(BJ)": 5.45}, "band_edges_from_the_vacuum_eV": {"r²SCAN+rVV10": {"highest_filled": -7.09, "lowest_empty": -2.74}, "HSE06-D3(BJ)": {"highest_filled": -7.78, "lowest_empty": -2.33}}, "dipole_e_Å": -0.4}, "the free molecule": {"bonded_neighbours_Å": {"Ru98": "C111 1.91, C109 1.91, C113 1.91, C100 2.08, C99 2.24, C102 2.24, C101 2.24", "C113": "O114 1.14, Ru98 1.91", "O114": "C113 1.14"}, "bader_charges_e": {"Ru98": 0.9, "C113": 1.01, "O114": -1.19}, "homo_lumo_gap_eV": {"r²SCAN+rVV10": 5.03, "HSE06-D3(BJ)": 5.85}}, "the bound molecule": {"bonded_neighbours_Å": {"Hf74": "O51 1.97, O66 2.03, O58 2.03, O114 2.44, F82 2.18, F72 2.22, F95 2.25, F77 2.70", "Ru98": "C113 1.88, C111 1.92, C109 1.92, C100 2.09, C101 2.25, C102 2.25, C99 2.26", "C113": "O114 1.16, Ru98 1.88", "O114": "C113 1.16, Hf74 2.44"}, "bader_charges_e": {"Hf74": 2.78, "Ru98": 0.9, "C113": 0.98, "O114": -1.24, "sum over the atoms from the gas": 0.04}, "gap_eV": {"r²SCAN+rVV10": 4.06, "HSE06-D3(BJ)": 5.19}, "dipole_e_Å": -0.04}}, "vibrations": {"method": "r²SCAN+rVV10, harmonic, with imaginary wavenumbers written as negative", "moving_atoms": "C7H6O3Ru", "zero_point_energy_less_the_reactants_eV": 0.03, "wavenumbers_per_cm": [3229, 3223, 3207, 3131, 3126, 3102, 2113, 2057, 1946, 1506, 1496, 1481, 1377, 1365, 1057, 1048, 997, 975, 936, 919, 912, 838, 830, 794, 777, 577, 561, 551, 508, 485, 476, 466, 463, 443, 438, 431, 390, 351, 344, 190, 174, 112, 104, 91, 87, 64, 55, 51, 33, 24, 22]}, "positions_Å": "Hf74 4.63 1.64 15.94; Ru98 8.27 1.56 19.19; C99 10.40 2.27 19.43; C100 9.54 3.14 18.70; C101 8.51 3.79 19.45; C102 9.13 2.65 17.41; H103 11.12 1.67 18.88; H104 10.66 2.52 20.45; H105 7.76 4.36 18.92; H106 8.72 4.08 20.47; H107 8.41 3.21 16.84; H108 9.85 2.05 16.85; C109 7.98 1.18 21.05; O110 7.83 0.98 22.16; C111 8.67 -0.24 18.66; O112 8.91 -1.30 18.32; C113 6.47 1.56 18.65; O114 5.37 1.58 18.26"}, "reactions": [{"sort": "loss of its CO to the gas", "equation": "Ru(tmm)(CO)₃ → Ru(tmm)(CO)₂* + CO", "reacting_bonds": {"where_the_path's_search_began": "at a F atom bonded to two Hf", "bonds_to_form": ["Ru98–F82"], "bonds_to_break": ["Ru98–C109"]}, "outcome": "One saddle was found on the path.", "values": [{"quantity": "barrier, from the bound molecule to the highest saddle", "eV": {"r²SCAN+rVV10": 1.71, "HSE06-D3(BJ)": 1.92, "optB88-vdW": 1.65, "rev-vdW-DF2": 1.7, "ωB97M-V": 1.84}, "agreement": "The slab's 5 methods with dispersion span 0.27 eV, or 16% of r²SCAN+rVV10's value."}, {"quantity": "energy of the highest saddle, from the reactants apart", "eV": {"r²SCAN+rVV10": 0.63, "HSE06-D3(BJ)": 0.78, "optB88-vdW": 0.57, "rev-vdW-DF2": 0.9, "ωB97M-V": 0.75}, "agreement": "The slab's 5 methods with dispersion agree on the sign, and span 0.33 eV, or 52% of r²SCAN+rVV10's value."}, {"quantity": "reaction energy with all the products on the surface, from the reactants apart", "eV": {"r²SCAN+rVV10": 0.54, "HSE06-D3(BJ)": 0.65, "optB88-vdW": 0.53, "rev-vdW-DF2": 0.87, "ωB97M-V": 0.5}, "agreement": "The slab's 5 methods with dispersion agree on the sign, and span 0.37 eV, or 69% of r²SCAN+rVV10's value."}, {"quantity": "reaction energy with the by-product in the gas, from the reactants apart", "eV": {"r²SCAN+rVV10": 0.81, "HSE06-D3(BJ)": 0.75, "optB88-vdW": 0.77, "rev-vdW-DF2": 1.03, "ωB97M-V": 0.66}, "agreement": "The slab's 5 methods with dispersion agree on the sign, and span 0.37 eV, or 46% of r²SCAN+rVV10's value."}, {"quantity": "desorption energy of the by-product, which includes the surface's relaxation afterwards, with no barrier searched for", "eV": {"r²SCAN+rVV10": 0.27, "HSE06-D3(BJ)": 0.1, "optB88-vdW": 0.24, "rev-vdW-DF2": 0.16, "ωB97M-V": 0.16}, "agreement": "The slab's 5 methods with dispersion agree on the sign, and span 0.17 eV, or 63% of r²SCAN+rVV10's value."}], "states": [{"state": "the path's start", "is": "a minimum", "energy_eV": -1.07, "lengths_Å": {"Ru98–F82": 3.79, "Ru98–C109": 1.88}, "bonded_neighbours_Å": {"F82": "Hf64 2.15, Hf74 2.22", "Ru98": "C109 1.88, C111 1.90, C113 1.93, C100 2.09, C101 2.24, C99 2.25, C102 2.25", "C109": "O110 1.16, Ru98 1.88"}, "bader_charges_e": {"F82": -0.78, "Ru98": 0.92, "C109": 0.98, "sum over the atoms from the gas": 0.06}, "gap_eV": {"r²SCAN+rVV10": 4.14, "HSE06-D3(BJ)": 5.28}, "dipole_e_Å": 0.13, "other_bonds_since_the_reactants": "Hf74–O110 formed, and Hf74–F77 parted"}, {"state": "the saddle", "is": "a saddle", "energy_eV": 0.63, "lengths_Å": {"Ru98–F82": 2.66, "Ru98–C109": 2.64}, "angles_deg": {"C109–Ru98–F82": 68}, "imaginary_wavenumber_per_cm": 89, "bonded_neighbours_Å": {"F82": "Hf74 2.20, Hf64 2.27", "Ru98": "C111 1.86, C113 1.88, C100 2.08, C102 2.13, C101 2.26, C99 2.31", "C109": "O110 1.14, Hf74 2.57"}, "bader_charges_e": {"F82": -0.79, "Ru98": 0.89, "C109": 1.02}, "gap_eV": {"r²SCAN+rVV10": 2.52, "HSE06-D3(BJ)": 3.31}, "dipole_e_Å": -0.05, "other_bonds_since_the_reactants": "Hf55–O112 and Hf74–C109 formed"}, {"state": "the path's end", "is": "a minimum", "energy_eV": 0.54, "lengths_Å": {"Ru98–F82": 2.36, "Ru98–C109": 3.22}, "bonded_neighbours_Å": {"F82": "Hf74 2.15, Hf64 2.51, Ru98 2.36", "Ru98": "C111 1.84, C113 1.88, C100 2.08, C102 2.14, C101 2.27, C99 2.27, F82 2.36", "C109": "O110 1.12, Hf74 2.54"}, "bader_charges_e": {"F82": -0.79, "Ru98": 0.92, "C109": 1.14}, "gap_eV": {"r²SCAN+rVV10": 3.04, "HSE06-D3(BJ)": 3.92}, "dipole_e_Å": -0.22, "other_bonds_since_the_reactants": "Hf55–O112 and Hf74–C109 formed"}, {"state": "the surface after the step", "is": "a minimum", "lengths_Å": {"Ru98–F82": 2.2}, "bonded_neighbours_Å": {"F82": "Hf64 2.18, Hf74 2.31, Ru98 2.20", "Ru98": "C113 1.89, C111 1.89, C100 2.07, C102 2.15, C99 2.22, C101 2.25, F82 2.20"}, "bader_charges_e": {"F82": -0.78, "Ru98": 0.86}, "gap_eV": {"r²SCAN+rVV10": 3.56, "HSE06-D3(BJ)": 4.5}, "band_edges_from_the_vacuum_eV": {"r²SCAN+rVV10": {"highest_filled": -6.3, "lowest_empty": -2.74}, "HSE06-D3(BJ)": {"highest_filled": -6.86, "lowest_empty": -2.36}}, "dipole_e_Å": -0.25, "other_bonds_since_the_reactants": "Hf74–C113 formed, and Hf74–F77 parted"}, {"state": "the leaving gas", "is": "a molecule of CO", "bonded_neighbours_Å": {"C109": "O110 1.13"}, "bader_charges_e": {"C109": 1.21}, "homo_lumo_gap_eV": {"r²SCAN+rVV10": 7.82, "HSE06-D3(BJ)": 9.19}}], "vibrations_at_its_top": {"method": "r²SCAN+rVV10, harmonic, with imaginary wavenumbers written as negative", "moving_atoms": "C7H6FO3Ru", "zero_point_energy_less_the_reactants_eV": -0.01, "wavenumbers_per_cm": [3244, 3216, 3212, 3143, 3118, 3114, 2094, 2040, 1929, 1505, 1504, 1485, 1388, 1351, 1053, 1039, 1025, 964, 963, 915, 879, 851, 809, 772, 755, 605, 564, 541, 518, 496, 479, 466, 439, 413, 387, 362, 348, 305, 283, 246, 207, 193, 188, 154, 121, 116, 102, 84, 68, 56, 53, 43, 27, -100]}, "positions_Å": {"the saddle": "Hf55 4.90 -5.21 16.85; Hf64 2.53 -0.70 14.75; Hf74 4.63 1.69 15.92; F82 3.42 0.03 16.71; Ru98 4.33 -0.69 19.10; C99 2.10 -1.28 19.00; C100 2.54 -0.64 20.18; C101 2.89 0.74 20.10; C102 3.50 -1.41 20.93; H103 1.97 -2.36 19.00; H104 1.59 -0.73 18.23; H105 3.31 1.23 20.98; H106 2.38 1.38 19.39; H107 3.95 -0.97 21.82; H108 3.39 -2.49 20.96; C109 5.08 1.75 18.45; O110 5.48 2.49 19.22; C111 5.10 -2.29 18.53; O112 5.61 -3.31 18.33; C113 5.98 -0.25 19.90; O114 6.93 -0.11 20.52", "the surface after the step": "Hf64 2.51 -0.71 14.73; Hf74 4.60 1.71 15.94; F82 3.20 0.02 16.66; Ru98 4.19 -0.01 18.62; C99 2.56 -1.16 19.60; C100 2.92 0.05 20.26; C101 2.61 1.26 19.59; C102 4.27 0.01 20.78; H103 2.87 -2.11 20.03; H104 1.69 -1.18 18.96; H105 2.97 2.20 19.98; H106 1.72 1.31 18.96; H107 4.70 0.91 21.19; H108 4.63 -0.92 21.21; C111 5.27 -1.54 18.32; O112 5.87 -2.52 18.26; C113 5.57 1.27 18.59; O114 6.43 2.00 18.86"}}], "rates": {"about": "Rates are by transition-state theory, from each named method's energies on r²SCAN+rVV10's structures, with a value for each temperature. The spread is the range of the methods' logarithms. rev-vdW-DF2 and optB88-vdW are close kin, so their agreement shows little. Gases are ideal, with their translation, rigid rotation, symmetry number and spin. Calculated vibrations are r²SCAN+rVV10's harmonic ones, of the whole molecule and of the surface's light atoms that it engages. A small imaginary one counts as real, and any under 50 cm⁻¹ is raised to that. Every site is taken to cover 0.2 nm², to match the calculated one, to ignore its neighbours and to trap each molecule that strikes it while it's empty. Desorption follows from that by detailed balance. “At once” marks a constant over kT/h, about 10¹³ s⁻¹, where this theory fails and no spread is given. A reaction's rate is how fast an unreacted site is converted for good, if that were its only reaction. A product can fall back until its by-product leaves, or until a further step uses it up, which is assumed to take a second. Only the time that a site spends unreacted is counted, so a rate can exceed that step's. The rate includes the wait for a molecule, so it can't exceed the collisions, and methods that all reach that limit may still differ on the barrier. Tunnelling, other conformers and a weakly bound molecule's free gliding are left out, so the spread isn't the whole error. These are single steps on an ideal face, and not rates of growth.", "celsius": [150, 250, 350, 450], "gas_pressure_Pa": 10, "log10_collisions_with_a_site_per_second": [4.2, 4.2, 4.1, 4.1], "the_whole_molecule": {"vibrations": "calculated", "entropy_of_adsorption_J_per_mol_K_at_250_C_and_1_bar": -186, "desorption": {"log10_prefactor_per_second_at_250_C": 17.7, "arrhenius_activation_energy_eV_at_250_C": {"r²SCAN+rVV10": 0.97, "rev-vdW-DF2": 0.69, "optB88-vdW": 0.97, "HSE06-D3(BJ)": 1.03, "ωB97M-V": 0.98}, "log10_rate_constant_per_second": {"r²SCAN+rVV10": [6.1, 8.4, 9.8, 10.9], "rev-vdW-DF2": [9.4, 11.0, 12.1, 12.8], "optB88-vdW": [6.1, 8.3, 9.8, 10.9], "HSE06-D3(BJ)": [5.4, 7.8, 9.3, 10.5], "ωB97M-V": [6.0, 8.2, 9.7, 10.8], "spread": [4.0, 3.2, 2.8, 2.3]}}, "log10_share_of_sites_taken_if_it_did_not_react": {"r²SCAN+rVV10": [-1.9, -4.2, -5.7, -6.8], "rev-vdW-DF2": [-5.2, -6.9, -7.9, -8.7], "optB88-vdW": [-1.9, -4.2, -5.7, -6.8], "HSE06-D3(BJ)": [-1.2, -3.6, -5.2, -6.4], "ωB97M-V": [-1.8, -4.1, -5.6, -6.7], "spread": [4.0, 3.3, 2.7, 2.3]}}, "reactions": [{"equation": "Ru(tmm)(CO)₃ → Ru(tmm)(CO)₂* + CO", "vibrations": "calculated", "over_its_transition_state_from_the_bound_molecule": {"log10_prefactor_per_second_at_250_C": 12.8, "arrhenius_activation_energy_eV_at_250_C": {"r²SCAN+rVV10": 1.69, "rev-vdW-DF2": 1.69, "optB88-vdW": 1.64, "HSE06-D3(BJ)": 1.91, "ωB97M-V": 1.82}, "log10_rate_constant_per_second": {"r²SCAN+rVV10": [-7.4, -3.5, -0.9, 1.0], "rev-vdW-DF2": [-7.3, -3.5, -0.9, 1.0], "optB88-vdW": [-6.7, -3.0, -0.5, 1.4], "HSE06-D3(BJ)": [-9.9, -5.6, -2.6, -0.5], "ωB97M-V": [-8.9, -4.8, -2.0, 0.1], "spread": [3.2, 2.6, 2.1, 1.9]}}, "log10_reverse_rate_constant_per_second": {"r²SCAN+rVV10": [11.5, 11.7, 11.9, 12.0], "rev-vdW-DF2": [12.3, 12.3, 12.4, 12.4], "optB88-vdW": [12.1, 12.2, 12.3, 12.3], "HSE06-D3(BJ)": [11.1, 11.4, 11.6, 11.7], "ωB97M-V": [9.8, 10.3, 10.7, 11.0], "spread": [2.5, 2.0, 1.7, 1.4]}, "desorption_of_its_by_product": "at once", "log10_chance_that_a_colliding_molecule_reacts_before_it_leaves": {"r²SCAN+rVV10": [-13.5, -11.9, -10.8, -9.9], "rev-vdW-DF2": [-16.7, -14.5, -12.9, -11.8], "optB88-vdW": [-12.9, -11.3, -10.3, -9.5], "HSE06-D3(BJ)": [-15.3, -13.3, -12.0, -11.0], "ωB97M-V": [-14.9, -13.0, -11.7, -10.7], "spread": [3.8, 3.2, 2.6, 2.3]}, "log10_rate_per_site_per_second": {"r²SCAN+rVV10": [-9.3, -7.7, -6.6, -5.8], "rev-vdW-DF2": [-12.5, -10.3, -8.8, -7.7], "optB88-vdW": [-8.6, -7.2, -6.2, -5.4], "HSE06-D3(BJ)": [-11.1, -9.2, -7.8, -6.9], "ωB97M-V": [-10.7, -8.9, -7.6, -6.6], "spread": [3.9, 3.1, 2.6, 2.3]}}]}, "run_times": ["placing of the adsorbate's starts, by geometry alone: 3 s on 4 vCPUs (Intel Xeon).", "relaxations with a learned potential, and not DFT, 2 runs (114 atoms): 3 to 47 s each on one shared H100.", "anneals by molecular dynamics, and relaxations with a learned potential, and not DFT, 2 runs (112 to 114 atoms): 40 to 51 s each on one shared H100.", "search for poses with the learned potential PET-MAD-S 1.6.0 and D3 (114 atoms): 1,425 s on 16 vCPUs (AMD EPYC).", "r²SCAN+rVV10 relaxation, with the learned potential PET-MAD choosing the steps, 11 runs (97 to 114 atoms): 40 to 926 s each on 16 vCPUs (AMD EPYC, Intel Xeon).", "r²SCAN+rVV10 single point, with a search for lower electronic states, 9 runs (97 to 114 atoms): 131 to 890 s each on 16 vCPUs (AMD EPYC, Intel Xeon).", "r²SCAN+rVV10 relaxation of a molecule in the DFT code, with the learned potential PET-MAD choosing the steps, 2 runs (2 to 17 atoms): 50 to 77 s each on 8 vCPUs (AMD EPYC, Intel Xeon).", "r²SCAN+rVV10 single point of a molecule in the DFT code, with a search for lower electronic states, 2 runs (2 to 17 atoms): 68 to 88 s each on 8 vCPUs (AMD EPYC, Intel Xeon).", "search for the step's paths with the learned potential PET-MAD and D3(BJ) (114 atoms): 4,236 s on 16 vCPUs (Intel Xeon).", "first guesses at the step's saddles with the learned potential PET-MAD and D3(BJ) (114 atoms): 458 s on 16 vCPUs (Intel Xeon).", "searches for saddles and their ends with a learned potential, and not DFT, 3 runs (114 atoms): 26 to 435 s each on one shared H100.", "turning groups about their bonds, with no energies: 3 s on 4 vCPUs (AMD EPYC).", "checks of the proposed structures with the learned potential PET-MAD and D3(BJ) (114 atoms): 175 s on 8 vCPUs (Intel Xeon).", "r²SCAN+rVV10 search for saddles and their ends in the DFT code, with the learned potential PET-MAD choosing the steps (114 atoms): 2,707 s on 32 vCPUs (Intel Xeon).", "rev-vdW-DF2 single point of a molecule in the DFT code, with a search for lower electronic states, 2 runs (2 to 17 atoms): 53 s each on 8 vCPUs (Intel Xeon).", "optB88-vdW single point of a molecule in the DFT code, with a search for lower electronic states, 2 runs (2 to 17 atoms): 50 to 62 s each on 8 vCPUs (Intel Xeon).", "HSE06-D3(BJ) single point of a molecule in the DFT code, with a search for lower electronic states (17 atoms): 12 s on one H100.", "ωB97M-V single point of a molecule in the DFT code, with a search for lower electronic states (17 atoms): 21 s on one H100.", "HSE06-D3(BJ) single point of a molecule in the DFT code, with a search for lower electronic states (2 atoms): 48 s on 8 vCPUs (Intel Xeon).", "ωB97M-V single point of a molecule in the DFT code, with a search for lower electronic states (2 atoms): 118 s on 8 vCPUs (Intel Xeon).", "rev-vdW-DF2 single point, with a search for lower electronic states, 2 runs (97 to 114 atoms): 67 to 104 s each on 16 vCPUs (AMD EPYC, Intel Xeon).", "optB88-vdW single point, with a search for lower electronic states, 2 runs (97 to 114 atoms): 64 to 80 s each on 16 vCPUs (AMD EPYC).", "HSE06-D3(BJ) single point, with a search for lower electronic states, 2 runs (97 to 114 atoms): 635 to 901 s each on 16 vCPUs (AMD EPYC, Intel Xeon).", "ωB97M-V single point, with a search for lower electronic states, 2 runs (97 to 114 atoms): 1,668 to 2,666 s each on 16 vCPUs (AMD EPYC, Intel Xeon).", "rev-vdW-DF2 single points on 4 structures in the DFT code, with a search for lower electronic states (114 atoms): 466 s on 16 vCPUs (AMD EPYC).", "optB88-vdW single points on 4 structures in the DFT code, with a search for lower electronic states (114 atoms): 988 s on 16 vCPUs (Intel Xeon).", "HSE06-D3(BJ) single points on 4 structures in the DFT code, with a search for lower electronic states (114 atoms): 3,360 s on 16 vCPUs (Intel Xeon).", "ωB97M-V single points on 4 structures in the DFT code, with a search for lower electronic states (114 atoms): 10,122 s on 16 vCPUs (AMD EPYC).", "r²SCAN+rVV10 force constants by finite differences in the DFT code, 9 runs (97 to 114 atoms): 103 to 5,445 s each on 16 vCPUs (AMD EPYC, Intel Xeon).", "r²SCAN+rVV10 force constants by finite differences in the DFT code, 2 runs (2 to 17 atoms): 47 to 1,204 s each on 8 vCPUs (AMD EPYC, Intel Xeon)."]}